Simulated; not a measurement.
{"formula": "ScZrAl2", "space_group": "Amm2", "property": "relaxed structure and formation energy", "method": {"name": "r²SCAN", "program": "dft", "known_error": "On alloys and other crystals with few anions or none in our tests, it missed measured formation enthalpies by 0.05 eV per atom and volumes by 1.5% on average. Its competing phases and elements may have used any of our builds. Put on one zero, their energies agreed within 0.13 meV per atom in nine of ten, but about one magnetic run in fifty ended in another state."}, "notes": ["A learned potential took the relaxation's first steps, and DFT finished it. No distortion of lower symmetry was looked for, except any that an order of spins or orbitals brings, so the crystal may be unstable against one.", "The hull is built from a list of measured and predicted phases of these elements, in the same method. Most of those were relaxed by a learned potential and then loosely by DFT, which in a few left the potential's cell as it was.", "In our tests the cohesive energies of 22 transition metals missed by 0.4 eV per atom on average, and a compound carries its elements' errors in proportion.", "The states at the Fermi level are averaged over about 0.1 eV.", "A label such as Al1 counts that element's sites, in the structure's order.", "The formation energy is relative to hcp Sc (ferromagnetic in r²SCAN, unlike the real metal; the moments lower that metal by about 40 meV per Sc atom), ω-Zr (lower in r²SCAN than its usual form) and fcc Al."], "caution": "Some of these results are doubtful; see the notes after them.", "structure": {"cell": {"a": 4.332, "b": 3.32, "c": 11.007}, "sites": [["Sc", "2a", 0, 0, 0], ["Zr", "2b", 0.5, 0, 0.3223], ["Al", "2a", 0, 0, 0.7316], ["Al", "2b", 0.5, 0, 0.5916]], "relaxed_in": "r²SCAN", "before_relaxation": {"source": "a calculated one from the Alexandria database", "space_group": "Amm2", "cell": {"a": 4.345, "b": 3.318, "c": 11.024}, "sites": [["Sc", "2a", 0, 0, 0], ["Zr", "2b", 0.5, 0, 0.324], ["Al", "2a", 0, 0, 0.7332], ["Al", "2b", 0.5, 0, 0.592]]}}, "values": {"formation_energy_eV_per_atom": -0.458, "energy_above_hull_meV_per_atom": 52, "cohesive_energy_eV_per_atom": 4.68, "band_gap_eV": 0.0, "states_at_fermi_level_per_eV_per_atom": 0.71, "unenhanced_sommerfeld_coefficient_mJ_per_K2_per_mol_of_atoms": 1.68, "density_g_per_cm3": 3.99, "volume_Å3_per_atom": 19.79, "magnetic_order": "antiferromagnetic", "kind_of_order_is_decided_in_this_method": false, "net_moment_μB_per_formula_unit": 0.0, "dimensions_of_bonding": 3, "is_polar": true, "nearest_neighbours_Å": {"Al–Al": 2.66, "Sc–Al": 2.91, "Zr–Al": 2.91}, "neighbours": {"Sc": "7 Al (4 at 2.91, 1 at 2.95 and 2 at 3.04 Å), 2 Sc at 3.32 Å and 4 Zr at 3.36 Å", "Zr": "7 Al (4 at 2.91, 1 at 2.96 and 2 at 3.03 Å), 2 Zr at 3.32 Å and 4 Sc at 3.36 Å", "Al1": "2 Al at 2.66 Å, 4 Zr at 2.91 Å and 3 Sc (1 at 2.95 and 2 at 3.04 Å)", "Al2": "2 Al at 2.66 Å, 4 Sc at 2.91 Å and 3 Zr (1 at 2.96 and 2 at 3.03 Å)"}, "lowest_mixture_of_other_formulas": [{"formula": "ScAl", "space_group": "Pbam", "share_of_atoms": 0.5, "formation_energy_eV_per_atom": -0.479, "structure_is_from": "OQMD"}, {"formula": "Zr6Al7", "space_group": "R-3m", "share_of_atoms": 0.325, "formation_energy_eV_per_atom": -0.558, "structure_is_by_analogy": true}, {"formula": "Zr4Al3", "space_group": "P6/mmm", "share_of_atoms": 0.175, "formation_energy_eV_per_atom": -0.512, "structure_is_from": "the Materials Project"}], "energy_above_that_mixture_meV_per_atom": 52}, "notes_on_the_results": {"notes": ["Another structure of this formula, one from Alexandria in space group P4/mmm, lies 12 meV per atom below the crystal. That structure has a formation energy of −0.471 eV per atom and 19.3 Å³ per atom, and is listed with 4 atoms in its primitive cell. On its own mesh of k-points, that structure's gap is zero in r²SCAN.", "The magnetic order is undecided, since the lowest states are too close to rank with confidence. DFT often gives a metal weak moments that the real one lacks, so this one's may not be real."]}, "run_times": {"relaxation_and_ground_state": ["The learned potential PET-MAD, first guess at the structure, which DFT may not use (4 atoms): 9 s on 4 vCPUs (AMD EPYC).", "r²SCAN single point, 6 runs: from 5 s (4 atoms, 144 k-points, spin-polarised) to 23 s (8 atoms, 288 k-points, spin-polarised, light settings) on 4 vCPUs (AMD EPYC), summing to 75 s.", "r²SCAN single point, 3 runs (8 atoms, spin-polarised): from 9 s (288 k-points, light settings) to 12 s (1,280 k-points) on 16 vCPUs (AMD EPYC), summing to 32 s.", "r²SCAN relaxation, 3 runs (spin-polarised): from 6 s (4 atoms, 480 k-points, 5 steps) to 19 s (8 atoms, 1,280 k-points, 4 steps) on 16 vCPUs (AMD EPYC), summing to 44 s.", "r²SCAN single point with band energies (8 atoms, 1,280 k-points, bands at 246 k-points, spin-polarised): 15 s on 16 vCPUs (AMD EPYC).", "Together these used 30 vCPU-minutes."]}}